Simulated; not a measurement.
{"formula": "LaBiO3", "space_group": "R3c", "property": "infrared spectrum", "method": {"name": "r²SCAN, from the harmonic vibrations at Γ and the Born charges", "program": "dft", "known_error": "In our tests of r²SCAN on 200 measured infrared and Raman lines of 41 crystals, half of the frequencies were within 1.6% and nine in ten within 7%, soft ones worst, but no intensity was compared with a measurement."}, "notes": ["By symmetry, the optical modes are 4A1 + 9E, seen in both Raman and infrared spectra; and 5A2, seen in neither.", "Only a few kinds of bond are examined in naming a mode's motion, so it may also stretch others.", "The lines are at their harmonic, transverse frequencies. Stability away from Γ wasn't calculated. Intensities are areas, averaged over directions and for a mole of the formula as it's written. A relative one has the largest as 100, and is null where symmetry forbids the line. Brackets give the direction of the field that is absorbed. Only the main shares of the kinetic energy are given.", "r²SCAN can greatly overstate the polar distortion of a salt of Pb or Bi, and the frequencies and the static permittivity may then be well off.", "The values leave out spin–orbit coupling.", "The remaining notes are on the crystal's structure and ground state.", "With spin–orbit coupling a gap in r²SCAN is usually too narrow, so it needn't be nearer the real one than the gap without."], "caution": "Some of these results are doubtful; see the notes after them.", "structure": {"cell": {"a": 6.343, "c": 14.748}, "sites": [["La", "6a", 0, 0, 0], ["Bi", "6a", 0, 0, 0.2247], ["O", "18b", 0.0137, 0.27, 0.1279]], "relaxed_in": "r²SCAN", "starting_structure": "a calculated one from the Materials Project"}, "values": {"infrared_active_lines": 13, "strongest_line_cm-1": 214, "its_intensity_km_per_mol": 1316, "total_intensity_km_per_mol": 5316, "highest_polar_longitudinal_frequency_cm-1": 548, "lines": [{"frequency_cm-1": 85, "symmetry": "E (⊥ c)", "relative_intensity": 3, "raman_active": true, "kinetic_energy": "Bi 78%, La 18%"}, {"frequency_cm-1": 97, "symmetry": "A2", "relative_intensity": null, "raman_active": false, "kinetic_energy": "Bi 58%, La 40%"}, {"frequency_cm-1": 125, "symmetry": "E (⊥ c)", "relative_intensity": 0, "raman_active": true, "kinetic_energy": "La 52%, Bi 44%"}, {"frequency_cm-1": 148, "symmetry": "A1 (∥ c)", "relative_intensity": 0, "raman_active": true, "kinetic_energy": "La 61%, Bi 38%"}, {"frequency_cm-1": 159, "symmetry": "E (⊥ c)", "relative_intensity": 8, "raman_active": true, "kinetic_energy": "La 74%, Bi 18%"}, {"frequency_cm-1": 174, "symmetry": "A2", "relative_intensity": null, "raman_active": false, "kinetic_energy": "La 56%, Bi 34%"}, {"frequency_cm-1": 213, "symmetry": "A1 (∥ c)", "relative_intensity": 56, "raman_active": true, "kinetic_energy": "O 97%", "motion": "stretches Bi–O"}, {"frequency_cm-1": 214, "symmetry": "E (⊥ c)", "relative_intensity": 100, "raman_active": true, "kinetic_energy": "O 91%"}, {"frequency_cm-1": 216, "symmetry": "A2", "relative_intensity": null, "raman_active": false, "kinetic_energy": "O 91%"}, {"frequency_cm-1": 257, "symmetry": "E (⊥ c)", "relative_intensity": 45, "raman_active": true, "kinetic_energy": "O 96%"}, {"frequency_cm-1": 268, "symmetry": "E (⊥ c)", "relative_intensity": 81, "raman_active": true, "kinetic_energy": "O 90%", "motion": "stretches Bi–O"}, {"frequency_cm-1": 287, "symmetry": "A1 (∥ c)", "relative_intensity": 52, "raman_active": true, "kinetic_energy": "O 91%"}, {"frequency_cm-1": 338, "symmetry": "E (⊥ c)", "relative_intensity": 1, "raman_active": true, "kinetic_energy": "O 98%", "motion": "stretches Bi–O"}, {"frequency_cm-1": 377, "symmetry": "E (⊥ c)", "relative_intensity": 34, "raman_active": true, "kinetic_energy": "O 99%"}, {"frequency_cm-1": 403, "symmetry": "E (⊥ c)", "relative_intensity": 18, "raman_active": true, "kinetic_energy": "O 97%", "motion": "stretches Bi–O"}, {"frequency_cm-1": 439, "symmetry": "A1 (∥ c)", "relative_intensity": 4, "raman_active": true, "kinetic_energy": "O 99%", "motion": "stretches Bi–O"}, {"frequency_cm-1": 487, "symmetry": "A2", "relative_intensity": null, "raman_active": false, "kinetic_energy": "O 97%", "motion": "stretches Bi–O"}, {"frequency_cm-1": 546, "symmetry": "A2", "relative_intensity": null, "raman_active": false, "kinetic_energy": "O 99%", "motion": "stretches Bi–O"}]}, "ground_state": {"method": "r²SCAN", "program": "dft", "energy_above_hull_meV_per_atom": 83, "magnetic_order": "none"}, "notes_on_the_results": {"notes": ["The second strongest line, at 268 cm⁻¹, is 81% as strong as the strongest, so a small error could make them change places.", "The Born charges, as means over directions and each element's atoms, are 4.13 for La, 4.24 for Bi and −2.79 for O. A line's dipole needn't follow from the mean Born charges, since their principal values run from −3.73 to −1.64 for O.", "The remaining notes are on the crystal's structure and ground state.", "Without spin–orbit coupling, a wide gap in r²SCAN of an oxide of Bi is typically within about 10% of the measured edge of absorption."]}, "run_times": {"this_property": ["r²SCAN DFPT Γ-point phonons, permittivity and Born charges with their ground state (10 atoms, 4×4×4 k-mesh, further k-points of its own for the field's response): 52 s on 4 vCPUs (Intel Xeon 6975P-C)."]}}